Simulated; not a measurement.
{"material": "amorphous SiO₂/largely crystalline HfO₂ with an oxide layer of 75% Gd and 25% Li", "family": "dipole layers between amorphous silica and largely crystalline hafnia", "design": {"dopant": "Gd", "codopant": "Li", "share": 25}, "added_cations_1e14_per_cm2": {"Gd": 5.44, "Li": 1.81}, "method": "Learned potentials made this structure. NEP89 quenched the two films, and PET-MAD relaxed them, and then, with every mass set to 25 u, melted the middle of the stack at 5000 K, held it at 3200 K for 4.5 ps, cooled it to 1400 K in 9 ps and then to 100 K, and relaxed it. r²SCAN in VASP at 420 eV (PAW, Γ point, dipole correction) then relaxed it for up to 12 steps, towards 0.12 eV/Å. Atoms tagged 0 stayed where the potentials put them, and those tagged 2 moved as one body. A threshold shift is the vacuum step of a blank, which is the same stack with a layer of HfO₂, less this stack's. The learned potential is poor for open 4f shells, so it melted Y in place of Gd, and only the DFT relaxation tells the two apart. There Gd is trivalent, with its 4f electrons held in the core, so their levels are left out of the gap. Our DFT code has no PAW file of Eu, Gd or Yb with 4f in the core, so VASP calculated these cells. The undoped ones are our DFT code's.", "check_against_measurements": "This method missed its check: for six elements, differences between mean shifts were 0.32 V off, where 0.25 was allowed and predicting no change gives 0.44. That supports a large change's direction, and not its size. The other quantities are unchecked. Measured with Gd alone, in other stacks: about −0.35 V from a cap of unknown dose, though +0.11 V without the gate's silicon overlayer (Caraveo-Frescas et al., Applied Physics Letters, 2012). No measured shift was compared for Li.", "limits": "There is no silicon channel, gate metal or fixed charge, and the layer was put at the interface by hand. The potentials have no explicit long-range electrostatics. PET-MAD's energies favour large dipoles more than r²SCAN's do, so it probably exaggerates differences between layers. The slab's free faces can set its gap. The melt's height is fixed by an assumed volume for each oxide, which the added thickness mostly repeats.", "note": "This is one small glass. Its step scatters from glass to glass by 0.6 to 1.2 V, depending on the layer, so only the mean of many is a prediction. A state's shares are of its weight inside VASP's PAW spheres, and another division would give other shares.", "zero_of_the_shifts": "The blank only adds HfO₂ to HfO₂, which should shift nothing, yet its vacuum step lies 0.26 ± 0.05 V from that of the stack with no layer, for an unknown cause. So the zero of these shifts is unsure by about that much, and those from the blank were mostly more negative than the measured ones.", "threshold_shift_of_all_cells_V": {"mean": -0.629, "standard_error": 0.085, "cells": 126, "mean_from_the_stack_with_no_layer": -0.366}, "r2SCAN": {"vacuum_step_hafnia_less_silica_eV": -2.468, "slab_gap_eV": 2.741, "highest_filled_state_shares": {"Si": 0.01, "O": 0.98, "Hf": 0.0, "Gd": 0.0, "Li": 0.01}, "lowest_empty_state_shares": {"Si": 0.0, "O": 0.14, "Hf": 0.85, "Gd": 0.01, "Li": 0.0}, "threshold_shift_V": 0.551, "largest_force_left_eV_per_angstrom": 0.068, "dopants": {"Gd": {"effective_coordination_number": 4.86, "oxygen_bond_angstrom": 2.272, "share_of_its_oxygens_on_Si": 0.34, "share_of_its_oxygens_on_Hf": 0.83}, "Li": {"effective_coordination_number": 2.54, "oxygen_bond_angstrom": 1.941, "share_of_its_oxygens_on_Si": 0.71, "share_of_its_oxygens_on_Hf": 0.57}}, "Si_O_Si_bridges": 40, "oxygens_on_one_Si": 16, "O_O_bonds": 0}, "structure_from_the_learned_potentials": {"cell_angstrom": [10.5, 10.5, 29.0], "elements": "Si Si O O Si O Si O O O O O Si O O O Si O O O O Si O O Si O O O O O Si O O O O O O Si O O Si O O O Si O O O O O O Si O Si O O O Si O Si Si O Si Si Si Si Si O Si O Si O O O O Hf O Hf O O Hf O O Hf Hf Hf O Hf Hf O Hf O O O O O O O O Hf Hf O O O Hf Hf O Hf O O O O O Hf O O Hf Hf O O O Hf O O O O O Hf O O O Hf Hf O O O O Hf Hf Hf O O O O O Gd O O Gd O O Li O Gd O Gd O O Gd O Li Gd", "tags": "111011001010100101001111001110011000111011100111001000000111101000000110222122221111121121111222212122212212221121122211112111211122212211212121111111111111111111", "positions_angstrom": [[8.21, 0.817, 11.33], [3.114, 4.797, 11.13], [9.353, 7.735, 10.179], [8.092, 8.083, 7.939], [0.037, 1.887, 8.856], [6.96, 10.314, 11.701], [3.524, 4.917, 7.964], [3.116, 3.634, 7.02], [1.737, 10.179, 10.483], [4.098, 6.416, 5.472], [6.219, 4.224, 10.364], [0.769, 2.7, 6.043], [0.561, 0.549, 11.239], [2.774, 8.664, 6.442], [2.64, 6.227, 7.605], [4.265, 10.491, 11.087], [5.498, 5.743, 6.105], [3.255, 4.772, 9.528], [1.29, 6.825, 5.517], [4.812, 10.078, 6.036], [3.547, 8.176, 10.196], [7.037, 5.593, 10.195], [6.511, 0.724, 15.853], [5.304, 2.026, 9.672], [6.309, 0.128, 6.231], [5.06, 5.32, 7.611], [7.725, 0.005, 17.988], [3.98, 6.141, 11.734], [5.905, 6.792, 10.001], [6.863, 2.955, 7.674], [2.055, 2.389, 6.999], [7.781, 1.488, 9.881], [5.363, 8.345, 12.092], [10.346, 6.828, 7.858], [1.585, 2.335, 8.558], [8.13, 5.674, 8.952], [9.557, 10.302, 11.16], [5.439, 9.969, 12.117], [5.986, 2.42, 12.382], [6.619, 6.899, 6.048], [10.231, 5.779, 14.846], [10.158, 0.434, 8.415], [7.928, 7.927, 13.629], [3.594, 10.123, 8.472], [2.75, 7.057, 6.211], [7.029, 6.291, 15.74], [7.83, 5.84, 11.551], [9.26, 0.47, 15.77], [6.418, 1.572, 5.471], [9.166, 7.465, 5.617], [9.638, 4.443, 15.574], [3.431, 10.082, 6.865], [10.021, 4.987, 6.106], [7.791, 7.989, 6.331], [2.642, 0.963, 6.501], [6.151, 4.342, 5.497], [6.517, 0.387, 7.816], [4.746, 7.364, 10.958], [1.748, 10.424, 15.587], [3.246, 9.78, 10.014], [5.376, 2.997, 11.003], [9.66, 3.036, 8.026], [7.935, 7.528, 15.166], [9.029, 7.041, 8.778], [10.364, 6.546, 6.247], [6.956, 3.012, 6.041], [6.589, 1.735, 8.701], [8.534, 3.008, 5.644], [9.867, 3.431, 6.452], [0.194, 1.97, 10.539], [7.84, 10.408, 16.34], [7.341, 9.453, 5.778], [5.906, 7.354, 23.523], [8.299, 9.103, 21.515], [3.099, 0.354, 23.47], [5.778, 2.049, 14.339], [5.578, 2.104, 21.712], [9.716, 0.35, 22.001], [5.906, 0.354, 23.523], [3.049, 9.105, 21.513], [3.142, 5.632, 19.223], [9.671, 5.629, 17.857], [3.629, 2.069, 17.683], [2.7, 1.936, 19.425], [9.11, 7.228, 12.161], [7.05, 9.103, 23.1], [2.007, 10.422, 18.563], [0.686, 0.503, 17.113], [4.464, 7.354, 21.996], [5.547, 3.552, 15.977], [3.297, 9.023, 19.315], [5.007, 0.147, 13.547], [4.683, 9.113, 17.883], [5.578, 5.603, 21.71], [3.048, 2.105, 21.514], [0.657, 0.351, 23.526], [3.048, 5.607, 21.514], [3.654, 3.766, 19.829], [8.347, 3.855, 23.475], [8.397, 5.786, 19.381], [1.802, 5.601, 23.101], [5.906, 3.855, 23.524], [0.327, 9.102, 21.713], [4.171, 5.621, 17.525], [7.051, 5.603, 23.101], [1.802, 2.102, 23.101], [9.922, 5.686, 13.297], [7.051, 2.103, 23.101], [0.656, 3.852, 23.529], [3.097, 3.854, 23.469], [7.405, 7.655, 18.984], [4.418, 7.23, 19.826], [8.298, 2.105, 21.516], [7.379, 4.262, 16.347], [3.756, 2.124, 14.694], [3.098, 7.354, 23.472], [9.714, 7.352, 22.001], [4.465, 3.855, 21.997], [4.143, 0.43, 19.878], [9.316, 3.874, 19.817], [6.936, 5.129, 18.207], [0.021, 3.717, 17.576], [0.326, 5.602, 21.714], [8.667, 1.686, 12.59], [0.332, 8.076, 12.663], [9.745, 7.368, 19.879], [0.326, 2.102, 21.716], [8.326, 2.074, 19.351], [1.738, 4.749, 17.909], [0.723, 2.437, 16.13], [0.658, 7.352, 23.526], [1.803, 9.1, 23.1], [9.714, 3.851, 22.002], [0.775, 2.135, 18.661], [8.348, 7.354, 23.475], [8.348, 0.352, 23.473], [6.463, 2.087, 19.209], [8.816, 9.081, 19.267], [4.466, 0.355, 21.998], [2.839, 0.296, 13.941], [5.577, 9.105, 21.71], [9.404, 0.41, 19.919], [8.298, 5.606, 21.516], [7.594, 3.009, 14.737], [9.505, 7.125, 15.539], [5.753, 7.126, 17.709], [8.58, 2.908, 17.458], [1.755, 5.059, 11.881], [5.414, 0.766, 17.948], [10.172, 9.197, 17.725], [3.899, 3.442, 11.537], [0.491, 9.502, 13.728], [1.094, 0.722, 12.821], [1.998, 6.907, 13.083], [2.072, 7.448, 18.844], [3.415, 3.716, 16.371], [2.783, 8.921, 13.58], [7.524, 8.803, 16.094], [9.583, 2.354, 14.356], [1.286, 6.107, 15.229], [9.379, 9.602, 9.244], [0.57, 7.177, 17.382]]}, "structure_after_r2SCAN": {"cell_angstrom": [10.5, 10.5, 29.0], "elements": "Si Si O O Si O Si O O O O O Si O O O Si O O O O Si O O Si O O O O O Si O O O O O O Si O O Si O O O Si O O O O O O Si O Si O O O Si O Si Si O Si Si Si Si Si O Si O Si O O O O Hf O Hf O O Hf O O Hf Hf Hf O Hf Hf O Hf O O O O O O O O Hf Hf O O O Hf Hf O Hf O O O O O Hf O O Hf Hf O O O Hf O O O O O Hf O O O Hf Hf O O O O Hf Hf Hf O O O O O Gd O O Gd O O Li O Gd O Gd O O Gd O Li Gd", "tags": "111011001010100101001111001110011000111011100111001000000111101000000110222122221111121121111222212122212212221121122211112111211122212211212121111111111111111111", "positions_angstrom": [[8.142, 0.762, 11.24], [3.11, 4.796, 11.117], [9.421, 7.771, 10.133], [8.092, 8.083, 7.939], [0.03, 1.874, 8.816], [6.866, 10.282, 11.507], [3.524, 4.917, 7.964], [3.116, 3.634, 7.02], [1.646, 10.102, 10.403], [4.098, 6.416, 5.472], [6.202, 4.263, 10.328], [0.769, 2.7, 6.043], [0.479, 0.478, 11.151], [2.774, 8.664, 6.442], [2.64, 6.227, 7.605], [4.13, 10.485, 11.101], [5.498, 5.743, 6.105], [3.252, 4.747, 9.52], [1.29, 6.825, 5.517], [4.812, 10.078, 6.036], [3.468, 8.148, 10.187], [6.991, 5.649, 10.154], [6.522, 0.808, 15.598], [5.274, 2.03, 9.624], [6.309, 0.128, 6.231], [5.06, 5.32, 7.611], [7.666, 0.142, 17.764], [4.01, 6.116, 11.691], [5.841, 6.813, 9.879], [6.863, 2.955, 7.674], [2.055, 2.389, 6.999], [7.786, 1.517, 9.833], [5.333, 8.336, 12.012], [10.346, 6.828, 7.858], [1.585, 2.335, 8.558], [8.13, 5.674, 8.952], [9.473, 10.244, 11.06], [5.384, 9.955, 12.042], [6.023, 2.405, 12.242], [6.619, 6.899, 6.048], [10.186, 5.869, 14.642], [10.17, 0.429, 8.335], [7.848, 8.119, 13.466], [3.594, 10.123, 8.472], [2.75, 7.057, 6.211], [6.964, 6.368, 15.479], [7.724, 6.02, 11.52], [9.243, 0.514, 15.544], [6.418, 1.572, 5.471], [9.166, 7.465, 5.617], [9.577, 4.544, 15.362], [3.431, 10.082, 6.865], [10.021, 4.987, 6.106], [7.791, 7.989, 6.331], [2.642, 0.963, 6.501], [6.151, 4.342, 5.497], [6.517, 0.387, 7.816], [4.716, 7.351, 10.891], [1.633, 10.48, 15.36], [3.171, 9.752, 9.98], [5.354, 3.025, 10.923], [9.66, 3.036, 8.026], [7.875, 7.625, 14.969], [9.029, 7.041, 8.778], [10.364, 6.546, 6.247], [6.956, 3.012, 6.041], [6.589, 1.735, 8.701], [8.534, 3.008, 5.644], [9.867, 3.431, 6.452], [0.134, 1.923, 10.493], [7.812, 10.482, 16.131], [7.341, 9.453, 5.778], [5.779, 7.458, 23.211], [8.172, 9.207, 21.204], [2.972, 0.457, 23.159], [5.737, 2.098, 14.161], [5.45, 2.208, 21.4], [9.588, 0.454, 21.689], [5.779, 0.458, 23.212], [2.922, 9.208, 21.202], [3.064, 5.737, 18.933], [9.467, 5.694, 17.584], [3.428, 2.207, 17.407], [2.569, 2.037, 19.156], [9.073, 7.378, 12.068], [6.923, 9.207, 22.789], [1.918, 10.529, 18.311], [0.617, 0.609, 16.883], [4.337, 7.457, 21.685], [5.453, 3.569, 15.787], [3.226, 9.141, 19.03], [5.025, 0.174, 13.459], [4.567, 9.262, 17.582], [5.45, 5.707, 21.399], [2.921, 2.208, 21.202], [0.53, 0.454, 23.215], [2.921, 5.71, 21.202], [3.564, 3.87, 19.55], [8.22, 3.958, 23.163], [8.227, 5.89, 19.095], [1.675, 5.704, 22.79], [5.779, 3.958, 23.213], [0.2, 9.206, 21.402], [4.013, 5.738, 17.206], [6.924, 5.706, 22.79], [1.674, 2.205, 22.79], [9.892, 5.8, 13.086], [6.924, 2.206, 22.79], [0.529, 3.955, 23.218], [2.97, 3.957, 23.158], [7.3, 7.75, 18.712], [4.346, 7.344, 19.53], [8.171, 2.208, 21.205], [7.27, 4.348, 16.117], [3.697, 2.11, 14.493], [2.971, 7.458, 23.161], [9.587, 7.455, 21.69], [4.338, 3.958, 21.685], [4.038, 0.554, 19.589], [9.193, 3.964, 19.525], [6.774, 5.22, 17.95], [-0.099, 3.827, 17.366], [0.199, 5.705, 21.403], [8.577, 1.573, 12.535], [0.231, 8.272, 12.741], [9.639, 7.456, 19.566], [0.199, 2.206, 21.405], [8.217, 2.148, 19.061], [1.55, 4.923, 17.762], [0.695, 2.56, 15.932], [0.531, 7.455, 23.214], [1.676, 9.204, 22.789], [9.587, 3.955, 21.69], [0.651, 2.233, 18.429], [8.22, 7.458, 23.164], [8.22, 0.456, 23.162], [6.363, 2.207, 18.919], [8.706, 9.186, 18.997], [4.339, 0.459, 21.687], [2.807, 0.297, 13.747], [5.449, 9.208, 21.399], [9.315, 0.502, 19.648], [8.171, 5.709, 21.205], [7.519, 3.137, 14.518], [9.442, 7.212, 15.324], [5.631, 7.264, 17.376], [8.49, 2.989, 17.179], [1.749, 5.086, 11.853], [5.268, 0.961, 17.595], [10.078, 9.317, 17.502], [3.897, 3.443, 11.533], [0.172, 9.74, 13.864], [1.034, 0.698, 12.711], [1.948, 7.059, 12.953], [2.002, 7.568, 18.662], [3.235, 3.818, 16.02], [2.942, 8.926, 13.504], [7.473, 8.873, 15.945], [9.544, 2.464, 14.158], [1.239, 6.158, 15.06], [9.272, 9.614, 9.066], [0.447, 7.255, 17.246]]}, "run_times": ["melt and quench of 2 cells with the learned potential PET-MAD, 64 runs (162 atoms): 2,185 to 7,418 s each on 4 vCPUs (AMD EPYC, Intel Xeon).", "r²SCAN relaxation in VASP, 126 runs (162 atoms): 1,263 to 5,955 s each on 16 vCPUs (AMD EPYC, Intel Xeon).", "HSE06 single point in VASP, 4 runs (162 atoms): 1,555 to 2,656 s each on 16 vCPUs (AMD EPYC)."]}